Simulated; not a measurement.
{"subject": "a clean grain boundary", "material": "W (bcc)", "boundary": "Σ83 (735)[11-2] symmetric tilt boundary", "method": "Plane-wave PAW DFT in our DFT code, at 0 K, without vibrations or spin–orbit coupling. The cell is a periodic bicrystal of 144 atoms, with two equivalent boundaries about 13 Å apart. r²SCAN relaxed its atoms (to 0.01 eV/Å, from a shaken start in place of the program's test for saddles) and its third vector, with the other two held at r²SCAN's bulk lattice. The boundary's energy is the bicrystal's excess over the perfect crystal, on the same k-points in the plane. The work of separation is the energy to part one boundary into two faces in the same repeat, so it has no plastic work and no larger reconstruction. The faces are as the cut leaves them, and may keep part of the boundary. r²SCAN relaxed the faces on a coarser mesh, and their energy is on the bicrystal's. The values in PBEsol and RPBE are single points on r²SCAN's structures, scaled evenly to each method's own bulk volume. The bicrystal's mesh has 40 k-points, a Gaussian smearing of 0.15 eV is extrapolated to none, and the smooth cutoff's middle is 450 eV in r²SCAN, 450 eV in PBEsol and 450 eV in RPBE. The search for lower electronic states was on for these energies.", "search": "Potentials only proposed the structures. 1,515 trials, many with annealing, varied the grains' slide and the boundary's number of atoms, in one coincidence cell alone. Most ran on the learned potential NEP89, and the learned potential PET-MAD ranked the best. The first two searches, which were independent, ended on the same energy. r²SCAN relaxed 3 candidates, and this is the lowest that ended soundly, or the simplest within 0.003 J/m² plus 0.7% of it. The cut is the weakest that the potential found among 124 flat and wavy ones, with the two weakest compared in r²SCAN.", "lab_check": "This sort missed its lab check, of clean boundaries in metals. The median of three of our higher-energy boundaries stood for a polycrystal. The energies were measured hot, and ours are at 0 K. Works of separation are unchecked.", "our_tests": "These are of samples from all our crystals. Of 62 boundaries searched again, about three times as long and from other seeds, 4 fell by 3 to 5% in energy and no other by over 1%. In 30, grains 1.7 times as thick changed the energy by 1.3% on average (at most 6.5%), and the excess volume by 0.03 Å (10% of its mean). Relaxing 13 again, with no symmetry and the program's own tolerances and test for saddles, left 12 within 0.5%, while one grain of the other transformed. On six, VASP's r²SCAN was within 3% of our DFT code's in the work of separation, and in the energy within 4%, or 0.003 J/m² for a twin of 0.02.", "geometry": {"relation": "The upper grain is the lower one turned by 180° about the boundary's normal.", "disorientation_deg": 42.7, "lower_grain's_directions": {"x": "[11-2]", "y": "[-11 19 4]"}, "r²SCAN_lattice_constants_A": [3.169, 3.169, 3.169], "in_series": ["symmetric tilt about [11-2], at 143.8° (the tilt angle, which is 0° on (1-10))"]}, "boundary_energy_J_m2": {"r²SCAN": 2.739, "PBEsol": 2.629, "RPBE": 2.447}, "work_of_separation_J_m2": {"r²SCAN": 5.01, "PBEsol": 5.21, "RPBE": 4.34}, "agreement": "The methods agree on the sign of the boundary's energy, and span 11% of r²SCAN's value. The methods agree on the sign of the work of separation, and span 17% of r²SCAN's value.", "r²SCAN_plain_faces": {"about": "r²SCAN relaxed the perfect crystal's slab, 14 Å thick or more and in its smallest repeat, at the flat cut on this plane that the potential found weakest. Where the grains' planes differ, it's the mean of their two slabs. The work to those faces is the work of that cleaving less the boundary's energy.", "work_of_cleaving_the_perfect_crystal_J_m2": 7.75, "work_of_separation_to_those_faces_J_m2": 5.02}, "r²SCAN_form": {"about": "A bond joins atoms within 3.83 Å. An atom is disturbed if its nearest shells, of twelve or more atoms, lie, as a root mean square, over a tenth of the shortest bond from their places in either grain. A hole's radius is the distance from its middle to the nearest nucleus. Counts are for one boundary.", "excess_volume_A3_per_A2": 0.28, "repeat_in_coincidence_cells": 1, "repeat's_area_A2": 91.5, "the_boundary's_plane_is": "no mirror or glide plane", "disturbed_atoms_per_nm2": 30.6, "net_bonds_missing_per_nm2": 10.9, "bonds_cut_in_separation_per_nm2": 54.6, "shortest_distances_A": {"bicrystal": {"W–W": 2.44}, "bulk": {"W–W": 2.74}}, "roomiest_hole's_radius_A": {"bicrystal": 2.26, "bulk": 1.77}}, "r²SCAN_sites": {"about": "The 12 most disturbed of the boundary's unlike sites, and then the bulk's.", "columns": ["element", "height_over_the_boundary_A", "in_each_repeat", "bonds", "shortest_bond_A", "mean_bond_A", "voronoi_volume_A3", "bader_charge_e"], "rows": [["W", -0.21, 1, 12, 2.47, 2.87, 15.4, -0.21], ["W", -0.25, 1, 12, 2.55, 2.85, 16.0, -0.08], ["W", 0.86, 1, 12, 2.44, 2.9, 16.2, -0.12], ["W", -0.39, 1, 14, 2.68, 3.02, 17.5, -0.02], ["W", -0.3, 1, 13, 2.65, 2.92, 16.7, 0.02], ["W", -1.54, 1, 12, 2.44, 2.89, 16.0, -0.15], ["W", -0.37, 1, 14, 2.69, 2.96, 16.5, 0.07], ["W", -0.6, 1, 14, 2.67, 3.03, 17.6, -0.03], ["W", -0.84, 1, 13, 2.69, 3.06, 19.2, 0.06], ["W", -0.73, 1, 15, 2.72, 3.11, 18.3, 0.06], ["W", -1.59, 1, 13, 2.58, 2.92, 16.3, -0.03], ["W", 1.2, 1, 14, 2.65, 3.06, 18.1, -0.01], ["W", "bulk", null, 14, 2.74, 2.93, 15.9, 0.0]]}, "r²SCAN_other_forms": [{"repeat_in_coincidence_cells": 1, "boundary_energy_J_m2": 2.803, "excess_volume_A3_per_A2": 0.28}, {"repeat_in_coincidence_cells": 1, "boundary_energy_J_m2": 2.806, "excess_volume_A3_per_A2": 0.3}], "r²SCAN_structure": {"about": "The relaxed bicrystal, in Cartesian Å. One boundary lies at z = 12.80, and the other at about 0.", "cell": [[7.762, 0.0, 0.0], [-1.294, 11.786, 0.0], [0.0, 0.0, 25.604]], "atoms": ["W 1.17 0.72 0.86", "W -0.14 3.09 0.95", "W 6.36 5.48 0.99", "W 5.05 7.84 1.02", "W 3.74 10.22 1.03", "W 3.79 0.84 1.20", "W 2.56 3.24 1.53", "W 1.09 5.79 2.05", "W -0.20 8.20 2.11", "W 6.27 10.57 2.19", "W 6.26 1.18 2.29", "W 4.99 3.59 2.40", "W 3.70 6.00 2.54", "W 2.41 8.42 2.69", "W 1.14 10.81 2.90", "W 1.11 1.48 3.27", "W -0.19 3.87 3.45", "W 6.24 6.30 3.56", "W 4.94 8.70 3.66", "W 3.67 11.12 3.78", "W 3.70 1.74 3.99", "W 2.41 4.16 4.22", "W 1.10 6.61 4.47", "W -0.21 9.02 4.59", "W 6.25 11.41 4.74", "W 6.25 2.03 4.91", "W 4.96 4.45 5.07", "W 3.67 6.88 5.23", "W 2.39 9.29 5.40", "W 1.11 11.69 5.59", "W 1.10 2.33 5.80", "W -0.21 4.74 5.99", "W 6.25 7.16 6.13", "W 4.95 9.57 6.27", "W 4.96 0.20 6.45", "W 3.68 2.61 6.65", "W 2.39 5.02 6.85", "W 1.10 7.45 7.03", "W -0.20 9.87 7.16", "W 7.56 0.49 7.33", "W 6.25 2.89 7.52", "W 4.95 5.31 7.68", "W 3.66 7.73 7.87", "W 2.38 10.15 8.04", "W 2.39 0.77 8.23", "W 1.10 3.20 8.41", "W -0.20 5.60 8.56", "W 6.26 8.02 8.70", "W 4.95 10.42 8.83", "W 4.94 1.07 9.08", "W 3.67 3.44 9.32", "W 2.38 5.87 9.48", "W 1.10 8.31 9.64", "W -0.17 10.72 9.76", "W 7.59 1.34 9.91", "W 6.25 3.70 10.09", "W 4.95 6.11 10.19", "W 3.62 8.60 10.52", "W 2.36 10.99 10.70", "W 2.40 1.63 10.90", "W 1.09 4.05 11.02", "W -0.20 6.50 11.11", "W 6.23 8.95 11.21", "W 4.95 11.35 11.26", "W 4.86 1.83 11.96", "W 3.60 4.24 12.07", "W 2.37 6.70 12.20", "W 1.21 9.11 12.41", "W -0.08 11.47 12.43", "W -0.18 2.05 12.50", "W 6.29 4.46 12.55", "W 5.00 6.90 12.59", "W 5.30 11.06 13.66", "W 6.61 8.69 13.75", "W 0.11 6.31 13.80", "W 1.42 3.94 13.82", "W 2.72 1.57 13.84", "W 2.68 10.94 14.00", "W 3.91 8.54 14.33", "W 5.38 6.00 14.86", "W 6.67 3.58 14.91", "W 0.20 1.22 14.99", "W 0.21 10.61 15.09", "W 1.47 8.19 15.21", "W 2.77 5.79 15.34", "W 4.06 3.37 15.49", "W 5.33 0.98 15.70", "W 5.35 10.31 16.07", "W 6.66 7.91 16.25", "W 0.23 5.49 16.36", "W 1.53 3.09 16.46", "W 2.80 0.67 16.58", "W 2.77 10.04 16.79", "W 4.05 7.62 17.02", "W 5.37 5.17 17.27", "W 6.68 2.77 17.39", "W 0.22 0.37 17.54", "W 0.22 9.76 17.71", "W 1.51 7.34 17.87", "W 2.80 4.91 18.03", "W 4.08 2.49 18.20", "W 5.36 0.09 18.39", "W 5.37 9.46 18.61", "W 6.68 7.04 18.79", "W 0.22 4.63 18.93", "W 1.52 2.22 19.08", "W 1.51 11.59 19.25", "W 2.79 9.17 19.45", "W 4.08 6.76 19.65", "W 5.37 4.33 19.83", "W 6.67 1.92 19.97", "W -1.09 11.30 20.13", "W 0.21 8.89 20.32", "W 1.52 6.48 20.49", "W 2.81 4.05 20.67", "W 4.09 1.64 20.85", "W 4.07 11.01 21.03", "W 5.37 8.59 21.21", "W 6.67 6.18 21.36", "W 0.21 3.76 21.51", "W 1.52 1.36 21.63", "W 1.53 10.72 21.88", "W 2.80 8.34 22.13", "W 4.09 5.91 22.29", "W 5.37 3.48 22.45", "W 6.64 1.07 22.56", "W -1.12 10.45 22.71", "W 0.22 8.09 22.89", "W 1.52 5.67 22.99", "W 2.85 3.19 23.32", "W 4.11 0.79 23.51", "W 4.07 10.16 23.70", "W 5.38 7.74 23.82", "W 6.67 5.29 23.92", "W 0.24 2.84 24.01", "W 1.52 0.44 24.06", "W 1.61 9.96 24.76", "W 2.87 7.55 24.87", "W 4.10 5.09 25.00", "W 5.25 2.68 25.21", "W 6.55 0.31 25.24", "W 6.65 9.74 25.30", "W 0.18 7.33 25.35", "W 1.47 4.89 25.39"]}, "run_times": ["search for the boundary's low forms, on the learned potential NEP89 (in LAMMPS) and the learned potential PET-MAD, 2 runs: 496 to 500 s each on 16 vCPUs (AMD EPYC).", "r²SCAN relaxation of the bulk, in our DFT code (1 atoms): 18 s on 16 vCPUs (AMD EPYC).", "r²SCAN relaxation of one form of the boundary, with single points of it and of the perfect crystal, in our DFT code, 3 runs (140 to 146 atoms): 429 to 1,051 s each on 32 vCPUs (AMD EPYC, Intel Xeon).", "r²SCAN single points of the bicrystal and the perfect crystal, in our DFT code, 3 runs (140 to 146 atoms): 1,925 to 2,189 s each on 32 vCPUs (AMD EPYC, Intel Xeon).", "search for the weakest cut, on the learned potential PET-MAD (144 atoms): 127 s on 16 vCPUs (AMD EPYC).", "r²SCAN relaxation and single point of the cleaved cell, in our DFT code, 2 runs (144 atoms): 2,758 to 3,723 s each on 32 vCPUs (Intel Xeon).", "PBEsol relaxation of the bulk, in our DFT code (1 atoms): 13 s on 16 vCPUs (AMD EPYC).", "PBEsol single points of the bicrystal and the perfect crystal, in our DFT code (144 atoms): 1,419 s on 32 vCPUs (Intel Xeon).", "PBEsol single point of the cleaved cell, in our DFT code (144 atoms): 1,255 s on 32 vCPUs (Intel Xeon).", "RPBE relaxation of the bulk, in our DFT code (1 atoms): 14 s on 16 vCPUs (AMD EPYC).", "RPBE single points of the bicrystal and the perfect crystal, in our DFT code (144 atoms): 2,373 s on 32 vCPUs (Intel Xeon).", "RPBE single point of the cleaved cell, in our DFT code (144 atoms): 706 s on 32 vCPUs (AMD EPYC).", "search for the perfect crystal's weakest flat cut, on the learned potential PET-MAD (81 atoms): 33 s on 8 vCPUs (AMD EPYC).", "r²SCAN relaxation and single point of the cleaved cell, in our DFT code (81 atoms): 3,502 s on 16 vCPUs (Intel Xeon)."]}